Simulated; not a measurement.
{"formula": "PbSeO3", "space_group": "P2_1/m", "property": "large polarons", "method": {"name": "r²SCAN, by Fröhlich's model and Feynman's solution of it, from the band masses, the Born charges and the vibrations at Γ", "program": "dft", "known_error": "In our tests on six simple semiconductors and halides, the electrons' coupling lay within 20% of the value that follows from measurements in five (listed by Devreese, arXiv:cond-mat/0004497) and was half of it in CuCl (whose measured phonon we took from memory), and holes, edges of d or f bands and compounds of Pb, Bi or Po weren't tested."}, "notes": ["Spin–orbit coupling is left out. Where an edge is made of the levels of Pb or Se, other than s levels, it can change that carrier's mass severalfold, and the other values change with the mass.", "Masses are in electron masses, at the polar phonons' energy from each band edge, and α is the Fröhlich coupling. The model leaves out short-range forces, which can trap a carrier whatever its α.", "Here k is in the reciprocal vectors of the cell that is given.", "The remaining notes are on the crystal's structure and ground state.", "The gap in r²SCAN is typically 20 to 30% too narrow, by our tests.", "With spin–orbit coupling a gap in r²SCAN is usually too narrow, so it needn't be nearer the real one than the gap without."], "structure": {"cell": {"a": 4.568, "b": 5.537, "c": 6.593, "beta": 106.62}, "sites": [["Pb", "2e", 0.1304, 0.25, 0.3019], ["Se", "2e", 0.4096, 0.25, 0.8393], ["O", "2e", 0.7917, 0.25, 0.8798], ["O", "4f", 0.2941, 0.0148, 0.6657]], "relaxed_in": "r²SCAN", "starting_structure": "a measured one from the Crystallography Open Database"}, "values": {"electron_frohlich_coupling": 3.03, "electron_polaron_binding_meV": 107, "electron_polaron_mass_m_e": 1.0, "hole_frohlich_coupling": 6.33, "hole_polaron_binding_meV": null, "hole_polaron_mass_m_e": null, "mean_longitudinal_polar_phonon_meV": 34}, "ground_state": {"method": "r²SCAN", "program": "dft", "energy_above_hull_meV_per_atom": 0, "magnetic_order": "none"}, "notes_on_the_results": {"notes": ["ε∞ is 4.34 and ε₀ is 30.1, and 1/ε∞ − 1/ε₀, as a mean over directions, is 0.195. The longitudinal polar modes that screen most lie between 17 and 96 meV. One mean stands for them only roughly.", "Electrons, at the zone-boundary point k = (0.5, 0, 0): the conductivity mass is 0.53, and α uses ⟨√m⟩² = 0.55. Summed over the polar modes, α is 3.03, and with a mean phonon of 34 meV the length √(ħ/2mω) is 14.3 Å. The polaron is bound by 107 meV, and its mass is 1.0.", "Holes, at the zone-boundary point k = (0.5, 0, 0): the conductivity mass is 1.8, and α uses ⟨√m⟩² = 2.4. Summed over the polar modes, α is 6.33, and with a mean phonon of 35 meV the length √(ħ/2mω) is 6.8 Å. The polaron is bound by 248 meV, and its mass is 25. With the band's anisotropy, the coupling adds to the polaron's mass, to first order, as α = 8.04 would in a round band. By direction and band, the masses run from about 0.94 to 9.8 or more, so one mass stands for them only roughly. The polaron's binding and mass count as no value, since so strongly coupled a carrier may well trap itself and hop, which a large polaron's model doesn't describe.", "Each band within 0.12 eV of an edge is calculated out to 0.4 Å⁻¹ from it, and interpolated smoothly between the calculated directions. The conductivity mass is from the carriers' mean squared speed in those bands, by Boltzmann's weights. Their kT is set to two fifths of the phonons' energy, so that a parabolic band's current would be carried at that energy.", "For the coupling and the range of masses, a band is taken as a parabola in each direction, which understates α and the polaron's mass where it flattens further out. Where it doesn't reach the phonons' energy, the parabola is fitted where it comes nearest to that, and is rough. In the coupling, a split-off band counts by its Boltzmann factor at 300 K, or is left out if it's over 0.04 eV away and flat in some direction. A polaron's mass is the conductivity mass times the factor that Feynman's whole solution gives for the ellipsoid that best fits its band."]}, "run_times": {"this_property": ["r²SCAN DFPT Γ-point phonons, permittivity and Born charges with their ground state (10 atoms, 60 k-points, further k-points of its own for the field's response): 23 s on 16 vCPUs (AMD EPYC).", "r²SCAN DFPT Γ-point phonons with their ground state (10 atoms, 224 k-points): 30 s on 16 vCPUs (AMD EPYC).", "r²SCAN single point with band energies (10 atoms, 60 k-points, bands at 105 k-points): 19 s on 4 vCPUs (AMD EPYC).", "Together these used 15 vCPU-minutes."]}}